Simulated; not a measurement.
{"formula": "PTeS3", "space_group": "P2_1/c", "property": "band gap", "method": {"name": "HSE06, without phonons or spin–orbit coupling, but for the values that name the coupling", "program": "dft", "known_error": "In our tests on 150 semiconductors to which it gave 1 to 4 eV, HSE06 missed the measured gap by 0.3 eV on average, and was up to about 1 eV too narrow in ionic ones."}, "notes": ["HSE06's band edges were sought on its k-mesh, at points where the ground state's bands lie at or near their edges, and where its own levels pointed to a narrower gap. So a place that symmetry doesn't fix is usually taken from those bands, and is only rough.", "The change that spin–orbit coupling makes to the gap is from HSE06 made self-consistent with it.", "Coordinates of k are in the reciprocal axes of the conventional cell."], "caution": "The crystal's structure or ground state is in some doubt; see the notes after the results.", "values": {"band_gap_eV": 1.77, "gap_type": "indirect", "valence_top_at": "zone-boundary point k = (0.5, 0, 0)", "conduction_bottom_at": "near k = (0.08, 0, −0.06)", "least_direct_gap_eV": 1.87, "least_direct_gap_at": "zone-boundary point k = (0.5, 0, 0)", "band_gap_with_spin_orbit_eV": 1.81, "least_direct_gap_with_spin_orbit_eV": 1.89}, "structure": {"cell": {"a": 6.258, "b": 9.948, "c": 10.019, "beta": 121.78}, "sites": [["P", "4e", 0.0583, 0.0852, 0.4537], ["Te", "4e", 0.2136, 0.1394, 0.178], ["S", "4e", 0.0749, 0.512, 0.2726], ["S", "4e", 0.1466, 0.7513, 0.053], ["S", "4e", 0.4213, 0.1214, 0.5919]], "relaxed_in": "r²SCAN+rVV10", "starting_structure": "a calculated one from the Alexandria database"}, "ground_state": {"method": "r²SCAN+rVV10", "program": "dft", "energy_above_hull_meV_per_atom": 65, "band_gap_eV": 1.16, "band_gap_with_spin_orbit_eV": 1.19, "magnetic_order": "none"}, "notes_on_the_results": {"notes": ["The remaining notes are on the crystal's structure and ground state.", "The crystal's relaxation moved far from the starting structure."]}, "run_times": {"this_property": ["HSE06 single point with band energies (20 atoms, 45 k-points, bands at 8 k-points): 29 s on 32 vCPUs (AMD EPYC).", "HSE06 single point with band energies (20 atoms, 12 k-points, bands at 2 k-points): 17 s on 16 vCPUs (AMD EPYC).", "HSE06+SOC single point with band energies (20 atoms, 12 k-points, bands at 2 k-points): 60 s on 32 vCPUs (AMD EPYC).", "Together these used 52 vCPU-minutes."]}}